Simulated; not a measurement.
{"property": "formation energy and charge levels of a defect in a 2D semiconductor or insulator", "host": "monolayer HfS₂ (1T)", "formula": "HfS2", "defect": "N on a site of S beside a vacancy on a site of S in the same plane of atoms", "symbol": "N_S–v_S", "series": ["Atoms on a site of S, beside a vacancy on a site of S in the same plane of atoms, in monolayer HfS₂, with what is put in changing", "Monolayers with N on the site of an anion beside a vacancy on the site of an anion in the same plane of atoms, with the host changing"], "method": "Plane-wave PAW DFT in our DFT code, on a free-standing monolayer that repeats only in its plane, with no symmetry and no vibrations. r²SCAN+rVV10 made 64 rough relaxations in a cell of 36 sites at one k-point, from different sites, remade bonds, random moves and net spins, and from the lowest neutral shapes among 120 relaxations in a learned potential. The search had no starts from the learned potential PET-MAD. In 3,051 other cases its starts gave a neutral form over 0.1 eV (4% of a typical gap) below the other first starts' in 1.0%, and such a form of another defect in 2.4%. That test covered only neutral states. r²SCAN+rVV10 relaxed the lowest few at each charge in the main cell of 108 sites at Γ, and HSE06, which has no dispersion here, relaxed the lowest few of those, and each charge's shape at the next. r²SCAN+rVV10 also tried HSE06's lowest. rev-vdW-DF2 relaxed only r²SCAN+rVV10's lowest, or failing that HSE06's. Each of these three functionals has its own lattice, which is held. Forces were brought under 0.025 eV/Å. The charges from −2 to +2 were tried. The screened hybrid is a single point on HSE06's structure. It is r²SCAN with a share of exact exchange that follows the sheet's calculated screening, from 10% at short range to 100% at long range. Spin–orbit coupling is only in the values that name it, which are single points with any moment along the normal. Each listed charge's lowest state in the main cell was tested by our DFT code's search for lower electronic states. A charged cell is corrected to a lone defect by our own form of the dielectric-slab correction (after Komsa and others, Phys. Rev. X 4, 031044), with r²SCAN+rVV10's static polarisabilities and the far atoms' potentials.", "lab_check_and_known_error": "This kind missed its lab check for levels, sites and ionisation energies, and passed it for the type of doping. The levels were measured by tunnelling in Mo and W dichalcogenides on substrates, while these sheets are free, and are themselves uncertain by 0.1 to 0.35 eV. With spin–orbit shifts added, HSE06's one-electron levels missed 21 measured depths by 0.30 eV on average (14% of the gap, against a mark of 10%), mostly by being shallower, and ordered 87% of clearly different pairs rightly. Its charge transition levels missed 12 by 0.29 eV (15%), the screened hybrid's by 0.27 (14%), and both ordered only 55% rightly. HSE06 had the measured type of doping in 24 of 26 cases, and the site, shape or spin in 10 of 14, some of them measured on thicker crystals, and two hosts' ionisation energies missed by 3% on average. Before doubtful measurements were set aside those were 25 of 29, 10 of 15 and, for three hosts, 6%. No formation energy was checked against a measurement. In r²SCAN+rVV10, and mostly in Mo and W dichalcogenides, a cell about twice as large moved formation energies and levels by 0.02 eV on average (under 1% of the mean energy or gap), though a shallow carrier's can move by 0.2. In that functional VASP repeated 49 formation energies to 0.02 eV on average (0.7% of their mean size), and 99 levels to under 0.01 eV (0.3% of the gap). In 59 cases from across this kind, a search with three times the starts found an HSE06 state that was over 0.1 eV lower (4% of a typical gap) at 10 of 195 charges, by up to 0.85 eV, though at none in a Mo or W dichalcogenide.", "definitions": "A defect counts as named while its guests stay near their sites and no other atom leaves its own by most of a bond. Other defects of the same atoms, such as swaps, weren't searched in full. Charge transition levels are thermodynamic, between the lowest shapes and spins found at each charge, and include the weakly screened energy of charging a sheet in vacuum. Of the band gaps, only the screened hybrid's and G₀W₀'s have that energy too, so a level just beyond another method's edge (a negative depth) can be inside a free sheet's gap. The screened hybrid's depths can be a few tenths of an eV too large, as its gap is mostly wider than G₀W₀'s and lacks spin–orbit coupling. A substrate or a dielectric would narrow the gap, and make donors and acceptors shallower. A carrier spreads over the cell if its mean weight on the outer half of the atoms is over 60% of that on all. A charge that is only such a carrier isn't counted, and a method that doesn't hold a charge has no value for its levels. A defect that is positive at mid-gap acts as a donor, and one that is negative as an acceptor, while a neutral one may still be a deep trap. There two charges are given where a level lies within 0.1 eV, and a neutral defect's spread carrier counts as given up. The screening length is 2π times the in-plane polarisability. One-electron levels are Kohn–Sham eigenvalues above that method's valence band, aligned by the far atoms with no charge correction. They're among the ten bands on either side of the last filled one, less those that spread over the cell. Without spin or spin–orbit coupling each holds two electrons. HSE06's solid reservoirs have r²SCAN+rVV10's cells, which are scaled to its own minimum unless they hold layers, chains or molecules. In a limit that is rich in one of the host's elements, the monolayer sets the other's, and no further compound is considered. A method in which the monolayer is unstable against its elements has no such limits. Heights count from the bent sheet, and nearest atoms are in Å from the defect's middle, with z along the normal. Moments are Hirshfeld's. A small v is a vacancy.", "notes": ["At the charge +2, r²SCAN+rVV10 didn't hold a further hole at the defect.", "At the charge -2, r²SCAN+rVV10 didn't hold a further electron at the defect.", "In the screened hybrid the charge -1 is stable over less than 0.15 eV, which is within the method's error."], "host_values": {"lattice_constants_Å": {"HSE06": [3.649], "r²SCAN+rVV10": [3.633], "rev-vdW-DF2": [3.629]}, "bonds_in_HSE06_Å": {"Hf–S": [2.55]}, "band_gap_eV": {"HSE06": 2.18, "screened hybrid": 3.05, "r²SCAN+rVV10": 1.63, "rev-vdW-DF2": 1.22, "r²SCAN+rVV10 with spin–orbit coupling": 1.56, "G₀W₀ from r²SCAN, on HSE06's structure": 3.04}, "valence_band_from_the_vacuum_eV": {"HSE06": -7.06, "screened hybrid": -7.5, "r²SCAN+rVV10": -6.71, "rev-vdW-DF2": -6.52, "r²SCAN+rVV10 with spin–orbit coupling": -6.64}, "static_screening_length_in_r²SCAN+rVV10_Å": 101.8, "carriers_trapped_by_the_perfect_sheet": {"about": "In the same cells and methods, the sheet with no defect was searched for a pair of holes or of electrons that traps itself, from joined atoms and broken bonds, and in HSE06 for a single carrier, from a few distortions. A positive depth means that they are lower trapped than in the band, and a negative one that the state is metastable. No barrier to trapping was calculated, and none of this was checked against a measurement.", "states": [{"carriers": "two holes", "structure_in_HSE06": "Of the host's atoms, these have drawn together: S–S from 3.65 to 2.09 Å. Of the host's atoms, these have drawn apart: Hf–S from 2.55 to 3.66 Å (×2). The sheet bends by 0.2 Å across the cell.", "transition": "(+2/0)", "above_the_valence_band_eV": {"HSE06": -0.27, "screened hybrid": 0.06, "r²SCAN+rVV10": -0.7}}]}, "formation_energy_eV_per_formula_unit": {"HSE06": -5.32, "r²SCAN+rVV10": -5.21, "rev-vdW-DF2": -4.72}}, "formation_energy_when_neutral_eV": {"caution": "Some of these results are doubtful; see the notes after them.", "from N₂ gas and α-S": {"HSE06": 4.12, "r²SCAN+rVV10": 3.93, "rev-vdW-DF2": 3.42}, "on the two limits": "They are lower bounds, since a guest's own compounds with the host's elements may form first, which can raise them by several eV.", "Hf-rich, with N from N₂ gas": {"HSE06": -1.19, "r²SCAN+rVV10": -1.28, "rev-vdW-DF2": -1.3}, "S-rich, with N from N₂ gas": {"HSE06": 4.12, "r²SCAN+rVV10": 3.93, "rev-vdW-DF2": 3.42}, "notes_on_the_results": {"caution": ["A carrier spreads over the cell, so this value depends on the cell's size. In r²SCAN+rVV10 it moves by +0.17 eV from Γ to the zone's boundary."]}}, "energy_to_part_it_into_its_two_neutral_defects_eV": {"HSE06": 2.12, "r²SCAN+rVV10": 1.63, "rev-vdW-DF2": 1.21}, "charge_with_the_Fermi_level_at_mid_gap": {"HSE06": "+1", "screened hybrid": "+1", "r²SCAN+rVV10": "+1", "rev-vdW-DF2": "+1"}, "charges_stable_within_the_gap": {"HSE06": [1, 0], "screened hybrid": [1, 0, -1]}, "charge_transition_levels": [{"transition": "(+1/0)", "caution": "Some of these results are doubtful; see the notes after them.", "from_the_vacuum_eV": {"HSE06": -5.12, "screened hybrid": -5.1, "r²SCAN+rVV10": -5.29, "rev-vdW-DF2": -5.49, "r²SCAN+rVV10 with spin–orbit coupling": -5.28}, "above_the_valence_band_eV": {"HSE06": 1.93, "screened hybrid": 2.4, "r²SCAN+rVV10": 1.42, "rev-vdW-DF2": 1.02, "r²SCAN+rVV10 with spin–orbit coupling": 1.36}, "below_the_conduction_band_eV": {"HSE06": 0.25, "screened hybrid": 0.66, "r²SCAN+rVV10": 0.21, "rev-vdW-DF2": 0.2, "r²SCAN+rVV10 with spin–orbit coupling": 0.2}, "notes_on_the_results": {"caution": ["A carrier spreads over the cell, so this is a shallow, band-like level whose depth is mostly set by the cell's size, above all in the screened hybrid. In r²SCAN+rVV10 it moves by +0.08 eV from Γ to the zone's boundary."]}}, {"transition": "(0/-1)", "caution": "Some of these results are doubtful; see the notes after them.", "from_the_vacuum_eV": {"HSE06": -4.4, "screened hybrid": -4.49}, "above_the_valence_band_eV": {"HSE06": 2.65, "screened hybrid": 3.0}, "below_the_conduction_band_eV": {"HSE06": -0.47, "screened hybrid": 0.05}, "notes_on_the_results": {"caution": ["A carrier spreads over the cell at one of the two charges, so this value depends on the cell's size."]}}], "agreement_of_the_methods": "HSE06, r²SCAN+rVV10 and rev-vdW-DF2 agree on the sign of the formation energy from the elements, and span 0.70 eV, or 17% of the largest. HSE06, screened hybrid, r²SCAN+rVV10 and rev-vdW-DF2 agree on its charge at mid-gap. From the vacuum, the 4 functionals' (+1/0) levels span 0.39 eV, or 18% of HSE06's gap. From the vacuum, the 2 functionals' (0/-1) levels span 0.09 eV, or 4% of HSE06's gap.", "states": [{"charge": 1, "method": "HSE06", "net_spin_μB": 0, "structure": "One N lies 0.81 Å inwards and 0.07 Å sideways from a site of S, with 3 Hf at 2.02 and 2.04 (×2) Å. A site of S is empty, and around it Hf–Hf is 4.17 (×2) and 4.31 Å, against 3.65 Å in the perfect sheet. The two sites are 3.65 Å apart, in one plane of atoms. Of the host's atoms, these have drawn together: Hf–Hf from 3.65 to 3.23 Å. The sheet bends by 0.3 Å across the cell.", "Bader_charges_e": ["N -1.65"], "one_electron_levels_in_the_gap_eV": {"HSE06": [], "r²SCAN+rVV10 with spin–orbit coupling": []}, "charge_correction_eV": 0.48, "nearest_atoms": ["N 0.89 -1.61 0.40", "Hf -0.76 -0.88 -0.51", "Hf 2.56 -0.62 -0.22", "Hf 0.99 -3.57 -0.17", "Hf -2.98 2.81 -0.47", "S 2.86 -2.70 -1.69", "S 0.88 0.63 -1.73", "Hf 1.20 2.81 -0.54", "S -0.95 -2.87 -1.80", "S -2.51 -1.49 1.17", "S 2.60 1.61 1.12", "S 0.93 4.62 1.18", "S 4.46 -1.53 1.26", "S -4.43 1.67 1.23", "S -2.71 4.65 1.21", "S -0.84 -4.65 1.30", "S 2.74 -4.66 1.31", "S -2.65 0.60 -1.57", "S -0.91 3.69 -1.61"]}, {"charge": 0, "method": "HSE06", "net_spin_μB": 1, "structure": "One N lies 0.81 Å inwards and 0.07 Å sideways from a site of S, with 3 Hf at 2.02 and 2.04 (×2) Å. A site of S is empty, and around it Hf–Hf is 4.19 (×2) and 4.32 Å, against 3.65 Å in the perfect sheet. The two sites are 3.65 Å apart, in one plane of atoms. Of the host's atoms, these have drawn together: Hf–Hf from 3.65 to 3.23 Å. The sheet bends by 0.3 Å across the cell.", "Bader_charges_e": ["N -1.66"], "electrons_spread_over_the_cell": 1, "one_electron_levels_in_the_gap_eV": {"HSE06": [], "r²SCAN+rVV10 with spin–orbit coupling": []}, "nearest_atoms": ["N 0.89 -1.61 0.40", "Hf -0.76 -0.88 -0.51", "Hf 2.56 -0.62 -0.22", "Hf 0.99 -3.58 -0.18", "Hf -2.99 2.82 -0.45", "S 2.87 -2.69 -1.70", "S 0.88 0.64 -1.72", "Hf 1.20 2.81 -0.51", "S -0.95 -2.87 -1.81", "S -2.52 -1.50 1.17", "S 2.61 1.60 1.14", "S 4.46 -1.53 1.26", "S 0.93 4.63 1.19", "S -4.44 1.67 1.23", "S -2.71 4.66 1.22", "S -0.84 -4.65 1.29", "S 2.74 -4.66 1.31", "S -2.65 0.61 -1.56", "S -0.91 3.68 -1.59"], "next_states_found": [{"higher_by_eV": {"HSE06": 0.14}, "net_spin_μB": 1, "structure": "One N lies 0.76 Å inwards from a site of S, with 3 Hf at 2.02 and 2.04 (×2) Å. A site of S is empty, and around it Hf–Hf is 3.84, 3.86 and 4.00 Å, against 3.65 Å in the perfect sheet. The two sites are 3.65 Å apart, in one plane of atoms. Of the host's atoms, these have drawn together: Hf–Hf from 3.65 to 3.27 Å. The sheet bends by 0.2 Å across the cell."}]}, {"charge": -1, "method": "HSE06", "net_spin_μB": 0, "structure": "One N lies 0.75 Å inwards and 0.05 Å sideways from a site of S, with 3 Hf at 2.04 Å. A site of S is empty, and around it Hf–Hf is 3.51, 3.55 and 3.68 Å, against 3.65 Å in the perfect sheet. The two sites are 3.65 Å apart, in one plane of atoms. The sheet bends by 0.2 Å across the cell.", "Bader_charges_e": ["N -1.66"], "one_electron_levels_in_the_gap_eV": {"HSE06": ["1.66: filled, 69% on Hf, 30% on S"]}, "charge_correction_eV": 0.46, "nearest_atoms": ["N 0.89 -1.56 0.51", "Hf 2.57 -0.63 -0.17", "Hf 0.92 -3.49 -0.13", "Hf -0.73 -0.60 -0.28", "Hf -2.64 2.54 -0.29", "Hf 0.88 2.57 -0.29", "S -0.97 -2.71 -1.68", "S 0.99 0.56 -1.77", "S 2.83 -2.71 -1.64", "S 2.60 1.52 1.25", "S -2.59 -1.51 1.26", "S -4.41 1.57 1.29", "S -2.67 4.60 1.29", "S 0.89 4.60 1.29", "S 4.48 -1.58 1.31", "S -0.86 -4.68 1.32", "S 2.70 -4.69 1.32", "S -2.76 0.47 -1.67", "S -0.90 3.76 -1.66"]}], "lowest_neutral_shapes_of_the_search": [{"method": "r²SCAN+rVV10, roughly, in the small cell", "above_the_lowest_eV": 0.0, "net_spin_μB": 1, "structure": "One N lies 0.75 Å inwards and 0.10 Å sideways from a site of S, with 3 Hf at 2.04 (×2) and 2.05 Å. A site of S is empty, and around it Hf–Hf is 4.16 (×2) and 4.26 Å, against 3.63 Å in the perfect sheet. The two sites are 3.62 Å apart, in one plane of atoms. Of the host's atoms, these have drawn together: Hf–Hf from 3.63 to 3.21 Å."}, {"method": "r²SCAN+rVV10, roughly, in the small cell", "above_the_lowest_eV": 0.03, "net_spin_μB": 1, "structure": "One N lies 0.73 Å inwards from a site of S, with 3 Hf at 2.04 Å. A site of S is empty, and around it Hf–Hf is 3.81, 3.84 and 3.98 Å, against 3.63 Å in the perfect sheet. The two sites are 3.63 Å apart, in one plane of atoms. Of the host's atoms, these have drawn together: Hf–Hf from 3.63 to 3.27 Å."}], "run_times": ["r²SCAN+rVV10 single point in our DFT code (36 atoms): 14 s on 4 vCPUs (AMD EPYC).", "r²SCAN+rVV10 rough relaxations of the search, up to eight in turn, in our DFT code, 15 runs (35 atoms): 45 to 1,466 s each on 4 vCPUs (AMD EPYC 9755).", "relaxations with a learned potential, and not DFT (35 atoms): 7 s on one shared H100.", "r²SCAN+rVV10 single point in our DFT code, 4 runs (107 to 108 atoms): 45 to 240 s each on 16 vCPUs (AMD EPYC, AMD EPYC 9755).", "r²SCAN+rVV10 relaxation in our DFT code, 9 runs (107 atoms): 208 to 709 s each on 16 vCPUs (AMD EPYC 9755, Intel Xeon 6975P-C, Intel Xeon Platinum 8488C).", "HSE06 single point in our DFT code (108 atoms): 14 s on one H200.", "HSE06 relaxation in our DFT code, 4 runs (107 atoms): 18 to 32 s each on one H100.", "HSE06 search for a lower electronic state in our DFT code, 3 runs (107 atoms): 54 to 92 s each on one H100.", "r²SCAN+rVV10 search for a lower electronic state in our DFT code, 2 runs (107 atoms): 455 to 542 s each on 16 vCPUs (AMD EPYC 9755).", "screened hybrid single point in our DFT code (108 atoms): 819 s on 16 vCPUs (AMD EPYC).", "screened hybrid single point with a search for a lower electronic state in our DFT code, 3 runs (107 atoms): 72 to 217 s each on one H100.", "rev-vdW-DF2 single point in our DFT code (108 atoms): 36 s on 16 vCPUs (AMD EPYC).", "rev-vdW-DF2 relaxation with a search for a lower electronic state in our DFT code, 3 runs (107 atoms): 173 to 419 s each on 16 vCPUs (AMD EPYC 9755).", "r²SCAN+rVV10 spin–orbit single point in our DFT code (108 atoms): 107 s on 32 vCPUs (AMD EPYC).", "r²SCAN+rVV10 spin–orbit single point with a search for a lower electronic state in our DFT code, 2 runs (107 atoms): 27 to 45 s each on one H100."]}